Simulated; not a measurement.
{"formula": "Lu", "space_group": "P6_3/mmc", "property": "the elastic constants, and the bulk, shear and Young's moduli", "method": {"name": "small strains, starting from the crystal as relaxed in rev-vdW-DF2", "program": "VASP 6.6.1", "run_in": "rev-vdW-DF2", "as_run": ["VASP strained the relaxed crystal, in rev-vdW-DF2."], "in_general": "The cell is strained slightly along each independent direction, its atoms are relaxed, and the elastic constants are read from the stresses, in the ground state's own method and magnetic order. The moduli are Hill's means for a dense polycrystal at 0 K. They say how a perfect crystal gives at first, and nothing of when it yields or breaks. Our DFT code, VASP or ABINIT gives the forces and stresses, and our own scripts fit the constants to them. Outside our DFT code they also relax the atoms, and they correct VASP's stress for its cutoff."}, "notes": ["VASP strained the relaxed crystal, in rev-vdW-DF2."], "values": {"bulk_modulus_in_GPa": 50, "shear_modulus_in_GPa": 34, "Young's_modulus_in_GPa": 84}, "structure": {"cell": {"a": 3.465, "c": 5.384}, "sites": [["Lu", "2c", "1/3", "2/3", 0.25]], "relaxed_in": "rev-vdW-DF2", "starting_structure": "a measured one from the Crystallography Open Database"}, "notes_on_the_results": {"notes": ["Elastic constants in GPa (atoms relaxed under strains of about 2%, x along a and y in the plane of a and b): C₁₁ = 96.6, C₁₂ = 29.0, C₁₃ = 24.1, C₃₃ = 101, C₄₄ = 32.9.", "A polycrystal, by Hill's mean: bulk modulus 49.8 GPa, shear modulus 34.3 GPa, Young's modulus 83.7 GPa, Poisson's ratio 0.22."]}, "run_times": {"this_calculation": ["The learned potential PET-OMat, finite-difference Hessian to precondition DFT's relaxation, 4 runs (2 atoms): 1 to 11 s each on 4 vCPUs (Intel Xeon), summing to 25 s.", "VASP, rev-vdW-DF2 relaxation in a fixed cell for the elastic constants, 4 runs (2 atoms, 8,640 k-points): from 1.7 min (1 step) to 20 min (3 steps) on 16 vCPUs (AMD EPYC), summing to 39 min.", "Together these used 10 vCPU-hours."]}}